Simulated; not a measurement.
{"formula": "La4GaSi3", "space_group": "Pmm2", "property": "magnetic moments under pressure", "method": {"name": "r²SCAN, from cells of slightly less and more volume with the shape and atoms relaxed, at 0 K", "program": "dft", "known_error": "In our tests of r²SCAN on three strongly magnetic metals, the net moment's fall with pressure was within 12% of the measured one in two of them, but three times too small in YFe₂, and in 29 crystals whose d ln m/d ln V was 1 or more, another meta-GGA found no magnetic order in half, and typically differed by a factor of two in the rest."}, "notes": ["The remaining notes are on the crystal's structure and ground state.", "r²SCAN can give a metal moments that are too large, or that the real one lacks, and can choose the wrong order."], "values": {"log_moment_slope_with_log_volume": 0.41, "hydrostatic_bulk_modulus_GPa": 64.2}, "structure": {"cell": {"a": 4.069, "b": 4.561, "c": 11.434}, "sites": [["La", "1a", 0, 0, 0], ["La", "1b", 0, 0.5, 0.4965], ["La", "1c", 0.5, 0, 0.2823], ["La", "1d", 0.5, 0.5, 0.7838], ["Ga", "1a", 0, 0, 0.7064], ["Si", "1b", 0, 0.5, 0.2058], ["Si", "1c", 0.5, 0, 0.5721], ["Si", "1d", 0.5, 0.5, 0.0761]], "relaxed_in": "r²SCAN", "starting_structure": "a calculated one from the Materials Project"}, "ground_state": {"method": "r²SCAN", "program": "dft", "energy_above_hull_meV_per_atom": 3, "magnetic_order": "antiferromagnetic"}, "notes_on_the_results": {"notes": ["With 2% less and more volume (steps of 0.02 in ln V), and the shape and atoms relaxed, in the same magnetic order, the pressure changes by +1.33 and −1.24 GPa, which is a bulk modulus of 64.2 GPa. Each 1% of volume changes a by 0.35%, b by 0.31% and c by 0.34%.", "The integral of the spin density's size, which is 0.28 μB per atom, changes by −0.93% when squeezed and by +0.70% when stretched, so d ln m/d ln V is 0.41."]}, "run_times": {"this_property": ["r²SCAN relaxation in a fixed cell, 6 runs (16 atoms, 252 k-points, spin-polarised): from 52 s (3 steps) to 3.6 min (4 steps) on 16 vCPUs, summing to 13 min."]}}